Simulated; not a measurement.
{"formula": "Mn3Fe8Si5", "space_group": "Pm-3m", "property": "phonon-limited electrical resistivity", "method": {"name": "Harmonic phonons and their coupling to each spin's electrons by linear response in PBEsol, without spin–orbit coupling, and then the Boltzmann equation with the spins held in the ground state's order, whose result our own script scales to the converged plasma energies", "program": "dft", "known_error": "It leaves out magnons and disorder of the spins, and in our tests it gave 0.24 to 0.79 times the measured resistivities of seven magnets that are ordered at 300 K, and Fe's current a polarisation of 21%, against 77% measured in a film (arXiv:2412.20531)."}, "notes": ["The mesh of phonons stands for a supercell 11 Å wide.", "Magnons and disorder of the spins are left out. They add to the resistivity and mix the two spins' currents, the more so the nearer the ordering temperature is, which isn't calculated here.", "A magnet's phonons are interpolated plainly, with no correction from the mesh for the Fermi surface, which can put λ a fifth or more off.", "These numbers are for spins that are held in order, which can itself make directions differ. If the real crystal orders only below 300 K, or not at all, then at 300 K its current isn't polarised, and any disordered moments may scatter more than the phonons do.", "It's in PBEsol since we don't run r²SCAN's linear response on magnets.", "The remaining notes are on the crystal's structure and ground state.", "r²SCAN puts the magnetic metals Cr, Fe and Co too low in energy beside many of their compounds, so one that has been made can seem unstable, most of all where that element is among its competing phases.", "r²SCAN can give a metal moments that are too large, or that the real one lacks, and can choose the wrong order."], "caution": "Some of these results are doubtful; see the notes after them.", "structure": {"cell": {"a": 5.539}, "sites": [["Mn", "3c", 0, 0.5, 0.5], ["Fe", "8g", 0.2459, 0.2459, 0.2459], ["Si", "1a", 0, 0, 0], ["Si", "1b", 0.5, 0.5, 0.5], ["Si", "3d", 0.5, 0, 0]], "relaxed_in": "r²SCAN", "starting_structure": "a calculated one, made by putting other elements into a structure from the Materials Project or the Crystallography Open Database and relaxing it with the learned potential PET-OMat"}, "values": {"resistivity_300K_microohm_cm": 190, "principal_resistivity_300K_microohm_cm": [160, 160, 260], "current_weighted_mean_free_path_300K_nm": 1.9, "size_of_the_currents_spin_polarisation_percent": 0, "carriers_by_spin": {"each": {"plasma_energy_eV": 1.1, "states_at_fermi_level_per_eV_per_atom": 0.32, "electron_phonon_coupling_lambda": 0.54, "transport_electron_phonon_coupling": 0.46}}}, "ground_state": {"method": "r²SCAN", "program": "dft", "energy_above_hull_meV_per_atom": 86, "magnetic_order": "antiferromagnetic"}, "notes_on_the_results": {"notes": ["The values aren't for the structure given, but for the one to which it relaxes again in PBEsol, where its volume is 1.7% smaller. The moments within its atoms' spheres are 27% below the ground state's.", "The resistivity that is given without an axis is the inverse of the conductivity's mean over directions, any mean free path is a mean too, and each plasma energy a root mean square. The mean free path is so short that a real crystal's resistivity would begin to saturate.", "The two spins conduct alike along every direction, so the current isn't polarised.", "Any mean free path isn't scaled to the converged plasma energies, and its convergence wasn't checked. With an eighth of the points on the mesh for the Fermi surface, the resistivity differs by up to 15%. For any spin that carries much of the current, the full mesh's density of states is within 3% of the converged one. The phonons' own mesh wasn't refined. At q = (0.25, 0.25, 0.25) and q = (0.25, 0.25, −0.25) in the reciprocal axes of the cell that is given, where a distortion would double the magnetic cell, the phonons are merely interpolated, so an instability there could be missed.", "The remaining notes are on the crystal's structure and ground state.", "In its magnetic order, a distortion shifts atoms by up to 0.02 Å, which is averaged out in the structure that is given."]}, "run_times": {"this_property": ["PBEsol single point (32 atoms, 3×3×3 k-mesh, spin-polarised): 15 s on 4 vCPUs (AMD EPYC).", "PBEsol single point (32 atoms, 320 k-points, spin-polarised): 18 s on 16 vCPUs (AMD EPYC).", "PBEsol relaxation (32 atoms, 5×5×5 k-mesh, spin-polarised, 7 steps): 22 s on 16 vCPUs (AMD EPYC).", "PBEsol DFPT electron–phonon coupling with its ground state and Boltzmann resistivity (32 atoms, 108 k-points, 4-point q-mesh, 2,048-point fine k- and q-mesh, spin-polarised): 14 h on 60 vCPUs (Intel Xeon).", "Together these used 840 vCPU-hours."]}}